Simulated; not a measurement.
{"formula": "Na6Si2Se7", "space_group": "C2/c", "property": "spin–orbit splittings at the band edges", "method": {"name": "r²SCAN with spin–orbit coupling", "program": "dft", "known_error": "In our tests on 11 semiconductors with no atom heavier than tellurium, r²SCAN's split-off energies were typically 5% under the measured ones (in Carrier and Wei, arXiv:cond-mat/0403409), while its gaps are usually too narrow, and its spin splittings have had only one test against measurement (Sakano et al., arXiv:1205.3005)."}, "notes": ["The bands, and so the gap, were made self-consistent with spin–orbit coupling, with no atom moved.", "The crystal has an inversion, which with time reversal keeps every level twofold, so no band's spins are split.", "Coordinates of k are in the reciprocal axes of the conventional cell.", "The remaining notes are on the crystal's structure and ground state.", "The gap in r²SCAN+rVV10 is typically 20 to 30% too narrow, by our tests."], "structure": {"cell": {"a": 9.308, "b": 10.751, "c": 15.602, "beta": 104.85}, "sites": [["Na", "4a", 0, 0, 0], ["Na", "4e", 0, 0.0817, 0.25], ["Na", "8f", 0.1218, 0.3548, 0.5755], ["Na", "8f", 0.2271, 0.22, 0.86], ["Si", "8f", 0.1565, 0.42, 0.3613], ["Se", "4e", 0, 0.5375, 0.25], ["Se", "8f", 0.0519, 0.2444, 0.3953], ["Se", "8f", 0.1313, 0.1234, 0.6785], ["Se", "8f", 0.1945, 0.4348, 0.9709]], "relaxed_in": "r²SCAN+rVV10", "starting_structure": "a measured one from the Crystallography Open Database"}, "values": {"r²SCAN_gap_without_the_coupling_eV": 2.91, "r²SCAN_gap_with_the_coupling_eV": 2.89, "valence_top_at": "zone-boundary point k = (0, 1, 0)", "conduction_bottom_at": "Γ", "valence_spin_splitting_meV": 0, "valence_spin_splitting_coefficient_α_eV_Å": 0, "conduction_spin_splitting_meV": 0, "conduction_spin_splitting_coefficient_α_eV_Å": 0}, "ground_state": {"method": "r²SCAN+rVV10", "program": "dft", "energy_above_hull_meV_per_atom": 1, "magnetic_order": "none"}, "notes_on_the_results": {"notes": ["Without the coupling, the valence edge at the zone-boundary point k = (0, 1, 0) has three levels within 91 meV. With it, the second pair of levels there lies 49 meV lower than the first, and the third 160 meV lower. The closest fit to one threefold level has a split-off energy of 121 meV. That doesn't count as a value, since without the coupling another level lies only 192 meV beyond them, and may be among those pairs.", "Without the coupling, the conduction edge isn't a threefold level that lies clear of the other bands, so it gets no split-off energy."]}, "run_times": {"this_property": ["r²SCAN single point (30 atoms, 18 k-points): 24 s on 4 vCPUs (AMD EPYC).", "r²SCAN single point (30 atoms, 60 k-points): 17 s on 16 vCPUs (AMD EPYC).", "r²SCAN single point with band energies, 2 runs (30 atoms, 18 k-points): 16 s (bands at 19 k-points) and 24 s (bands at 59 k-points) on 16 vCPUs (AMD EPYC).", "r²SCAN+SOC single point with band energies (30 atoms, 18 k-points, with a search for the band edges over many further k-points): 39 s on 16 vCPUs (AMD EPYC).", "Together these used 27 vCPU-minutes."]}}